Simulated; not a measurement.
{"formula": "Ta6WFe5", "space_group": "Cmmm", "property": "relaxed structure and formation energy", "method": {"name": "r²SCAN", "program": "our DFT code", "known_error": "On magnetic metals in our tests, it missed measured formation enthalpies by 0.08 eV per atom and volumes by 2% on average. Its competing phases and elements may have used any of our builds. Put on one zero, their energies agreed within 0.13 meV per atom in nine of ten, but about one magnetic run in fifty ended in another state."}, "notes": ["A learned potential took the relaxation's first steps, and DFT finished it. No distortion of lower symmetry was looked for, except any that an order of spins or orbitals brings, so the crystal may be unstable against one.", "The values with spin–orbit coupling rest on a further run, with no atom moved and the spins started along c. All the others leave it out. In our tests on six compounds, our DFT code and VASP differed by 0.01 eV per atom on average in the coupling's effect on the formation energy.", "The hull is built from a list of measured and predicted phases of these elements, in the same method. Most of those were relaxed by a learned potential and then loosely by DFT, which in a few left the potential's cell as it was.", "In our tests the cohesive energies of 22 transition metals missed by 0.4 eV per atom on average, and a compound carries its elements' errors in proportion.", "The states at the Fermi level are averaged over about 0.1 eV.", "A label such as Ta1 counts that element's sites, in the structure's order.", "The formation energy is relative to bcc Ta, bcc W and ferromagnetic bcc Fe.", "Our list of phases has no other structure of this formula, so none was compared.", "r²SCAN puts the magnetic metals Cr, Fe and Co too low in energy beside many of their compounds, so one that has been made can seem unstable, most of all where that element is among its competing phases. In our tests, the formation energies of CoSb, Co₂P, Zr₂Co, HfCo₂, FeGe, FeSi and Cr₃Si lay about 0.1 to 0.2 eV per atom above measured ones, but those of Pt's alloys with Cr or Fe (CrPt₃, FePt, FePt₃ and Fe₃Pt) lay about as far below.", "r²SCAN can give a metal moments that are too large, or that the real one lacks, and can choose the wrong order."], "structure": {"cell": {"a": 4.383, "b": 13.113, "c": 6.187}, "sites": [["Ta", "4k", 0, 0, 0.2561], ["Ta", "8n", 0, 0.3309, 0.2526], ["W", "2b", 0.5, 0, 0], ["Fe", "2c", 0.5, 0, 0.5], ["Fe", "4i", 0, 0.1685, 0], ["Fe", "4j", 0, 0.1675, 0.5]], "relaxed_in": "r²SCAN", "before_relaxation": {"source": "a calculated one from the Alexandria database", "space_group": "Cmmm", "cell": {"a": 4.389, "b": 13.121, "c": 6.203}, "sites": [["Ta", "4k", 0, 0, 0.2562], ["Ta", "8n", 0, 0.3309, 0.2527], ["W", "2b", 0.5, 0, 0], ["Fe", "2c", 0.5, 0, 0.5], ["Fe", "4i", 0, 0.1692, 0], ["Fe", "4j", 0, 0.167, 0.5]]}}, "values": {"formation_energy_eV_per_atom": -0.026, "energy_above_hull_meV_per_atom": 68, "cohesive_energy_eV_per_atom": 6.61, "band_gap_eV": 0.0, "states_at_fermi_level_per_eV_per_atom": 0.67, "unenhanced_sommerfeld_coefficient_mJ_per_K2_per_mol_of_atoms": 1.57, "density_g_per_cm3": 14.47, "volume_Å3_per_atom": 14.82, "magnetic_order": "ferromagnetic", "kind_of_order_is_decided_in_this_method": true, "net_moment_μB_per_formula_unit": 4.44, "formation_energy_with_spin_orbit_eV_per_atom": -0.037, "band_gap_with_spin_orbit_eV": 0.0, "states_at_fermi_level_with_spin_orbit_per_eV_per_atom": 0.69, "dimensions_of_bonding": 3, "is_polar": false, "nearest_neighbours_Å": {"Ta–Fe": 2.63, "Ta–W": 2.7}, "neighbours": {"Ta1": "6 Fe (2 at 2.66, 2 at 2.67 and 2 at 2.72 Å), 2 W at 2.70 Å and 6 Ta (1 at 3.02, 4 at 3.12 and 1 at 3.17 Å)", "Ta2": "7 Fe at 2.63 to 2.69 Å, 1 W at 2.71 Å and 6 Ta at 3.05 to 3.13 Å", "W": "8 Ta (4 at 2.70 and 4 at 2.71 Å) and 6 Fe (2 at 3.09 and 4 at 3.11 Å)", "Fe1": "8 Ta (4 at 2.66 and 4 at 2.69 Å), 2 W at 3.09 Å and 4 Fe at 3.10 Å", "Fe2": "8 Ta (2 at 2.64, 4 at 2.69 and 2 at 2.72 Å), 4 Fe (2 at 3.06 and 2 at 3.09 Å) and 2 W at 3.11 Å", "Fe3": "8 Ta (2 at 2.63 and 6 at 2.67 Å) and 6 Fe (2 at 3.08, 2 at 3.09 and 2 at 3.10 Å)"}, "lowest_mixture_of_other_formulas": [{"formula": "Ta7Fe6", "space_group": "R-3m", "share_of_atoms": 0.611, "formation_energy_eV_per_atom": -0.089, "structure_is_from": "the Materials Project"}, {"formula": "Ta6Fe7", "space_group": "R-3m", "share_of_atoms": 0.25, "formation_energy_eV_per_atom": -0.094, "structure_is_from": "the Materials Project"}, {"formula": "Ta2W3", "space_group": "I4/mmm", "share_of_atoms": 0.139, "formation_energy_eV_per_atom": -0.117, "structure_is_from": "our own calculations"}], "energy_above_that_mixture_meV_per_atom": 68}, "run_times": {"relaxation_and_ground_state": ["The learned potential PET-OMat, first guess at the structure, which DFT may not use (12 atoms): 7 s on 4 vCPUs (Intel Xeon).", "Our DFT code, r²SCAN single point, 2 runs (12 atoms): 14 s (48 k-points, spin-polarised) and 14 s (270 k-points, light settings) on 4 vCPUs (Intel Xeon).", "Our DFT code, r²SCAN single point, 40 runs (spin-polarised): from 13 s (12 atoms, 216 k-points, light settings) to 3.1 min (24 atoms, 162 k-points, light settings) on 16 vCPUs, summing to 32 min.", "Our DFT code, r²SCAN relaxation, 7 runs (spin-polarised): from 29 s (12 atoms, 192 k-points, 5 steps) to 3.0 min (24 atoms, 240 k-points, 4 steps) on 16 vCPUs (Intel Xeon), summing to 7.8 min.", "Our DFT code, r²SCAN single point, 2 runs (12 atoms, spin-polarised, light settings): 40 s (216 k-points) and 66 s (270 k-points) on 16 vCPUs (Intel Xeon).", "Our DFT code, r²SCAN single point with band energies (12 atoms, 480 k-points, bands at 204 k-points, spin-polarised): 45 s on 16 vCPUs (Intel Xeon).", "Our DFT code, r²SCAN single point with density of states (12 atoms, 144 k-points, 1,152-point k-mesh for the density of states, spin-polarised): 17 s on 16 vCPUs (Intel Xeon).", "Our DFT code, r²SCAN+SOC single point with density of states (12 atoms, 144 k-points, 1,152-point k-mesh for the density of states): 2.2 min on 16 vCPUs (Intel Xeon).", "Together these used 12 vCPU-hours."]}}